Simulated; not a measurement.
{"formula": "Cs2PbI2Br2", "space_group": "I4/mmm", "property": "band gap", "method": {"name": "HSE06, without phonons or spin–orbit coupling, but for the values that name the coupling", "program": "dft", "known_error": "In our tests on ten halides of Tl or Pb, HSE06 without spin–orbit coupling missed the measured gap by 0.3 eV on average, either way."}, "notes": ["The change that spin–orbit coupling makes to the gap is from HSE06 made self-consistent with it.", "If this is a halide perovskite, its gap with the coupling is far too narrow: in our tests by 0.5 eV with germanium, and in static cubic cells by 1.1 to 2.1 with tin and 1.5 with lead.", "Coordinates of k are in the reciprocal axes of the conventional cell."], "structure": {"cell": {"a": 5.857, "c": 19.002}, "sites": [["Cs", "4e", 0, 0, 0.3675], ["Pb", "2a", 0, 0, 0], ["I", "4e", 0, 0, 0.1683], ["Br", "4c", 0, 0.5, 0]], "relaxed_in": "r²SCAN+rVV10", "starting_structure": "a calculated one, made by putting other elements into a structure from the Materials Project or the Crystallography Open Database and relaxing it with the learned potential PET-OMat"}, "values": {"band_gap_eV": 2.67, "gap_type": "direct", "valence_top_at": "zone-boundary point k = (0.5, 0.5, 0)", "conduction_bottom_at": "zone-boundary point k = (0.5, 0.5, 0)", "least_direct_gap_eV": 2.67, "band_gap_with_spin_orbit_eV": 1.79, "least_direct_gap_with_spin_orbit_eV": 1.79}, "ground_state": {"method": "r²SCAN+rVV10", "program": "dft", "energy_above_hull_meV_per_atom": 14, "band_gap_eV": 2.37, "band_gap_with_spin_orbit_eV": 1.52, "magnetic_order": "none"}, "run_times": {"this_property": ["HSE06 single point with band energies (7 atoms, 32 k-points, bands at 1 k-point): 7 s on 16 vCPUs (AMD EPYC).", "HSE06 single point (7 atoms, 16 k-points): 5 s on 16 vCPUs (AMD EPYC).", "HSE06+SOC single point (7 atoms, 16 k-points): 17 s on 16 vCPUs (AMD EPYC).", "Together these used 7.7 vCPU-minutes."]}}